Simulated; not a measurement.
{"formula": "Ba2TaMoN5", "space_group": "Cmc2_1", "property": "Bader charges", "method": {"name": "r²SCAN, with Bader's analysis of the density", "program": "our DFT code", "known_error": "In our tests on over 100 crystals, our DFT code's and VASP's mean charges of an element differed by 0.01 e in the median, and by about 0.3 e at most, in perchlorates, where our DFT code's match a calculation with all the electrons."}, "notes": ["Sites are numbered by element in the order of the structure's list, and are given only where an element's atoms differ by 0.05 e or more.", "A Bader charge is not an oxidation state: in a salt it's usually smaller, and in an alloy it also counts how the atoms share the space.", "Our own script averages the atoms' charges, and gives any maximum of the density on a bond between two like atoms of a non-metal or metalloid to those atoms.", "The values leave out spin–orbit coupling.", "The remaining notes are on the crystal's structure and ground state.", "The gap in r²SCAN is typically 20 to 30% too narrow, by our tests."], "structure": {"cell": {"a": 3.35, "b": 15.751, "c": 11.41}, "sites": [["Ba", "4a", 0, 0.1168, 0], ["Ba", "4a", 0, 0.1358, 0.3551], ["Ta", "4a", 0, 0.2138, 0.6427], ["Mo", "4a", 0, 0.4417, 0.2312], ["N", "4a", 0, 0.0382, 0.6513], ["N", "4a", 0, 0.2932, 0.0395], ["N", "4a", 0, 0.3274, 0.2765], ["N", "4a", 0, 0.3282, 0.6722], ["N", "4a", 0, 0.4968, 0.3649]], "relaxed_in": "r²SCAN", "starting_structure": "a calculated one from the Alexandria database"}, "values": {"mean_charges_e": {"Ba": 1.48, "Ta": 2.41, "Mo": 2.14, "N": -1.5}, "charges_of_unlike_sites_e": {"N1": -1.45, "N2": -1.67, "N3": -1.51, "N4": -1.56, "N5": -1.32}, "mean_basin_volumes_Å3": {"Ba": 23.2, "Ta": 11.4, "Mo": 11.6, "N": 16.2}}, "ground_state": {"method": "r²SCAN", "program": "our DFT code", "energy_above_hull_meV_per_atom": 60, "magnetic_order": "none"}, "run_times": {"this_property": ["Our DFT code, r²SCAN single point with Bader charges (18 atoms, 144 k-points): 45 s on 4 vCPUs (AMD EPYC)."]}}